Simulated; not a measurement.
{"formula": "Li3Mg2BrO6", "space_group": "C2/m", "property": "Bader charges", "method": {"name": "r²SCAN, with Bader's analysis of the density", "program": "our DFT code", "known_error": "In our tests on over 100 crystals, our DFT code's and VASP's mean charges of an element differed by 0.01 e in the median, and by about 0.3 e at most, in perchlorates, where our DFT code's match a calculation with all the electrons."}, "notes": ["A Bader charge is not an oxidation state: in a salt it's usually smaller, and in an alloy it also counts how the atoms share the space.", "Our own script averages the atoms' charges, and gives any maximum of the density on a bond between two like atoms of a non-metal or metalloid to those atoms.", "The remaining notes are on the crystal's structure and ground state.", "The gap in r²SCAN is typically 20 to 30% too narrow, by our tests."], "structure": {"cell": {"a": 5.163, "b": 8.957, "c": 5.144, "beta": 109.43}, "sites": [["Li", "2a", 0, 0, 0], ["Li", "4g", 0, 0.342, 0], ["Mg", "4h", 0, 0.1672, 0.5], ["Br", "2d", 0, 0.5, 0.5], ["O", "4i", 0.2541, 0, 0.7305], ["O", "8j", 0.2379, 0.3392, 0.7333]], "relaxed_in": "r²SCAN", "starting_structure": "a calculated one from the Open Quantum Materials Database"}, "values": {"mean_charges_e": {"Li": 0.9, "Mg": 1.75, "Br": 1.72, "O": -1.32}, "mean_basin_volumes_Å3": {"Li": 3.0, "Mg": 4.5, "Br": 10.3, "O": 14.0}}, "ground_state": {"method": "r²SCAN", "program": "our DFT code", "energy_above_hull_meV_per_atom": 109, "magnetic_order": "none"}, "run_times": {"this_property": ["Our DFT code, r²SCAN single point with Bader charges (12 atoms, 7×7×7 k-mesh): 23 s on 4 vCPUs (Intel Xeon)."]}}